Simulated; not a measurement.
{"formula": "FeRh6Zn", "space_group": "P4/mmm", "property": "magnetocrystalline anisotropy and orbital moments", "method": {"name": "r²SCAN with spin–orbit coupling, in the projected form, by second variation, summed by tetrahedra", "program": "dft", "known_error": "On 20 ferromagnetic metals in our tests, given their measured structures and orders, it had the measured easy direction for 16 and the anisotropy constant within a factor of two for 10, but another order can reverse its sign. r²SCAN has no unique form for spins that can tilt. On 60 random magnets with small cells, in the DFT code but with smearing, older PAW data and coarser k-meshes, the spin–orbit part in its multicollinear form, which we trust less, differed from the projected form's by a median of 21%, and had the other sign for 6. In the projected form, second variation came within 10% of self-consistent runs for 56 of the 58 of those that had both."}, "notes": ["In the calculated order, spins are parallel out to 5.35 Å, and opposed in 1/3 of the Fe–Fe pairs at 7.57 Å and in half at 8.47 Å. The real crystal's pattern can be another.", "The anisotropy is for 0 K, and includes the dipolar energy. We haven't tested the orbital moments against measurements.", "An element's sites are numbered as they come in the structure.", "The remaining notes are on the crystal's structure and ground state.", "r²SCAN puts the magnetic metals Cr, Fe and Co too low in energy beside many of their compounds, so one that has been made can seem unstable, most of all where that element is among its competing phases.", "r²SCAN can give a metal moments that are too large, or that the real one lacks, and can choose the wrong order."], "structure": {"cell": {"a": 3.784, "c": 7.576}, "sites": [["Fe", "1a", 0, 0, 0], ["Rh", "1c", 0.5, 0.5, 0], ["Rh", "1d", 0.5, 0.5, 0.5], ["Rh", "4i", 0, 0.5, 0.2467], ["Zn", "1b", 0, 0, 0.5]], "relaxed_in": "r²SCAN", "starting_structure": "a calculated one from the Alexandria database"}, "values": {"anisotropy_constant_MJ_per_m3": 0.45, "anisotropy_energy_meV_per_magnetic_atom": 0.31, "easy_axis": "c", "direction_is_clear_of_the_k_point_error": true, "orbital_moments_μB": {"spins along c": {"Fe": 0.065, "Rh1": 0.017, "Rh3": 0.018}, "spins along a": {"Fe": 0.056, "Rh1": 0.02, "Rh3": 0.019}}}, "ground_state": {"method": "r²SCAN", "program": "dft", "energy_above_hull_meV_per_atom": 74, "magnetic_order": "antiferromagnetic"}, "notes_on_the_results": {"notes": ["Spin–orbit coupling is added to the collinear state by second variation. In r²SCAN the spin moments within atomic spheres are Fe ±3.35, Rh1 ±0.37, Rh3 ±0.28 μB. The magnetic atoms are taken to be those of Fe.", "The easy axis is c. Spins at right angles to it, along a, cost 0.305 meV per magnetic atom more, so K = 0.45 MJ/m³, to within about 0.09 from the k-points and how they are summed.", "In meV per magnetic atom, the energy along a less that along c is made of +0.302 from spin–orbit coupling in second variation with smearing, +0.118 from removing the smearing and −0.115 from the dipolar fields between the atoms (without a sample's shape). Half the change in each element's spin–orbit energy is Fe +0.124, Rh +0.210, Zn +0.009. That splits what two elements cause together equally between them, and would add up to the first part if second order were exact.", "Orbital moments are means over a site's atoms, projected on orthogonalised (Löwdin) atomic orbitals, in second variation, and positive where parallel to the atom's spin.", "The dipolar part is summed over the spin density of the run without spin–orbit coupling. It leaves out each atom's field on itself, taking an atom to be all the points that lie nearest to it.", "In its projected form, r²SCAN sees the spin density only along the direction that is being tested, so a tilt of the spins away from that direction has no exchange field.", "The finest k-mesh has 5,400 points. The directions' energies are summed on it by tetrahedra, which have no smearing but converge more slowly with the k-mesh. The density, the spin and orbital moments and the elements' shares have a Gaussian smearing of 0.1 eV. The PAW data and the cutoff, of 561 eV, are the defaults of the DFT code."]}, "run_times": {"this_property": ["r²SCAN single point (16 atoms, 200 k-points, spin-polarised): 86 s on 8 vCPUs (Intel Xeon).", "NumPy and SciPy, dipolar sum over the spin density: 16 s on 8 vCPUs (Intel Xeon).", "r²SCAN single point with force-theorem magnetic anisotropy, continued from the converged state, 2 runs (16 atoms, 200 k-points, spin-polarised): 16 min (1,600-point k-mesh for the non-self-consistent bands) and 35 min (5,400-point k-mesh for the non-self-consistent bands) on 8 vCPUs (Intel Xeon).", "Together these used 7.1 vCPU-hours."]}}